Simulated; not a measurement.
{"formula": "K4Na2Si6O15", "space_group": "C2/c", "property": "point defect", "of": {"defect": "O vacancy", "site": ["O", "8f", 0.1441, 0.1144, 0.6194]}, "method": {"name": "DD-RSH-CAM supercell at one k-point, with the atoms held where r²SCAN left them after a search in PBEsol, and corrected for its size", "program": "VASP 6.6.1, with our DFT code for the band gap and the permittivities, and pydefect 0.10.1 for the correction", "known_error": "Seven anion vacancies' levels were 0.2 eV from measured ones on average."}, "notes": ["Only the nearest neighbours are listed, so longer bonds may be left out.", "In our tests on nine oxides of Zn, Cd or main-group metals, DD-RSH-CAM's gap was always wider than the measured one, by 0.7 eV on average. So this gap may be too wide, and levels may lie nearer one edge or both than is given.", "The remaining notes are on the crystal's structure and ground state.", "The gap in r²SCAN is typically 20 to 30% too narrow, by our tests."], "caution": "Some of these results are doubtful; see the notes after them.", "structure": {"cell": {"a": 19.759, "b": 7.329, "c": 12.685, "beta": 117.91}, "sites": [["K", "8f", 0.0634, 0.1257, 0.1686], ["K", "8f", 0.2479, 0.3167, 0.1634], ["Na", "8f", 0.0813, 0.4121, 0.5904], ["Si", "8f", 0.0665, 0.2463, 0.887], ["Si", "8f", 0.1507, 0.1076, 0.5007], ["Si", "8f", 0.1746, 0.4531, 0.3856], ["O", "4e", 0, 0.7249, 0.25], ["O", "8f", 0.0422, 0.3157, 0.9815], ["O", "8f", 0.0867, 0.0254, 0.8961], ["O", "8f", 0.1321, 0.3089, 0.435], ["O", "8f", 0.1441, 0.1144, 0.6194], ["O", "8f", 0.1457, 0.3434, 0.9021], ["O", "8f", 0.1596, 0.4164, 0.2545], ["O", "8f", 0.234, 0.04, 0.5144]], "relaxed_in": "r²SCAN", "starting_structure": "a measured one from the Crystallography Open Database"}, "values": {"host_band_gap_eV": 9.03, "stable_charges": [2, 0], "further_charges_may_be_stable": true, "transition_levels": [{"charges": "+2/0", "above_valence_band_eV": 5.38, "below_conduction_band_eV": 3.65}]}, "ground_state": {"method": "r²SCAN", "program": "our DFT code", "energy_above_hull_meV_per_atom": 4, "magnetic_order": "none"}, "notes_on_the_results": {"notes": ["Charges from +2 to 0 were calculated, in a supercell of 108 atoms whose images lie 10.5 Å apart. There, at one mean-value k-point, away from Γ, VASP relaxed eight defect structures with PBEsol, and then, with r²SCAN, the best at each charge that the defect held. A relaxation stops, often at its first step in the second functional, once it is predicted to gain under 4 meV more in the first or 8 meV in the second, and that gain is counted. One that runs out of steps may have up to 50 meV left. The size correction (after Kumagai and Oba) uses a static permittivity of 5.1 to 6.9 by axis. Of three sites it is on the one that is lowest at a charge of +2, by 2.94 and 3.83 eV in PBEsol. Its other charges were started only there, and on another site its levels may differ. Of the eight sites that O has, only three were calculated.", "VASP then ran DD-RSH-CAM on three of the defect's structures and on the perfect cell, with the atoms held. Those are the states that were stable in r²SCAN or might become so, and the hybrid hasn't tested any other charge. The valence-band top is the perfect cell's highest level, moved by r²SCAN's step from its k-point to the true top, and the gap of 9.0 eV is DD-RSH-CAM's by our DFT code. DD-RSH-CAM's share of exact exchange falls from 100% at short range to 44% at long range, which is the inverse of the crystal's electronic permittivity, and is half way between at 0.4 Å.", "As the Fermi level rises through the gap, the defect's charge goes from +2 to 0. (+2/0) lies 5.38 eV above the valence-band top and 3.65 eV below the conduction-band bottom. It takes more than one electron at once (negative U), and there the charge +1 lies 0.54 eV higher. No negative state was found to be stable in the gap.", "Counting from the valence-band top, the study from r²SCAN's energies, in HSE06's gap of 6.0 eV, has (+2/0) at 3.05 eV. That puts (+2/0) 2.94 eV below HSE06's conduction-band bottom.", "At a charge of +2, one O atom nearby moves 1.5 Å, to lie between two empty sites, and then has 2 Si at 1.68 Å, while one other O atom moves 0.9 Å towards the site. At a charge of 0, its nearest Si (at first 1.57 Å away) moves about 0.2 Å inwards.", "At a charge of +2, DD-RSH-CAM leaves a force of 1.2 eV/Å, net of any in the perfect cell, on an atom, so that state might gain up to some tenths of an eV by relaxing.", "No run was made at a negative charge, since the search stops where PBEsol shows no level of the defect's own for more electrons, so such a state isn't ruled out."]}, "run_times": {"this_property": ["Our DFT code, r²SCAN DFPT permittivity and Born charges with their ground state (54 atoms, 16 k-points, further k-points of its own for the field's response): 54 s on 16 vCPUs (Intel Xeon).", "Our DFT code, RPA@r²SCAN dielectric matrix at one q-point with its ground state (54 atoms, 3 k-points, 3,386 empty bands, 100 eV screening cutoff): 7.5 min on 16 vCPUs (Intel Xeon).", "Our DFT code, DD-RSH-CAM single point (54 atoms, 12 k-points): 9.8 min on 32 vCPUs (Intel Xeon).", "Our DFT code, DD-RSH-CAM's screened stand-in single point with band energies (54 atoms, 12 k-points, bands at 2 k-points): 4.7 min on 32 vCPUs (Intel Xeon).", "Our DFT code, r²SCAN single point (54 atoms, 16 k-points): 23 s on 4 vCPUs (AMD EPYC).", "Our DFT code, HSE06 single point with band energies (54 atoms, 12 k-points, bands at 2 k-points): 6.3 min on 32 vCPUs (Intel Xeon).", "Our DFT code, r²SCAN single point with band energies (54 atoms, 30 k-points, bands at 4 k-points): 27 s on 4 vCPUs (Intel Xeon 6975P-C).", "Our DFT code, r²SCAN DFPT Γ-point phonons, permittivity and Born charges with their ground state (54 atoms, 16 k-points, further k-points of its own for the field's response): 2.1 min on 16 vCPUs (AMD EPYC).", "pydefect, finite-size charge corrections, 10 runs: 2 to 3 s each on 4 vCPUs (AMD EPYC), summing to 26 s.", "Its runs, timed or not, include those on the perfect crystal, and the semilocal search for the defect's structures."]}}